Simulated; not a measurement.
{"formula": "YScWO6", "space_group": "P-31c", "property": "Bader charges", "method": {"name": "r²SCAN, with Bader's analysis of the density", "program": "our DFT code", "known_error": "In our tests on over 100 crystals, our DFT code's and VASP's mean charges of an element differed by 0.01 e in the median, and by about 0.3 e at most, in perchlorates, where our DFT code's match a calculation with all the electrons."}, "notes": ["A Bader charge is not an oxidation state: in a salt it's usually smaller, and in an alloy it also counts how the atoms share the space.", "Our own script averages the atoms' charges, and gives any maximum of the density on a bond between two like atoms of a non-metal or metalloid to those atoms.", "The values leave out spin–orbit coupling.", "The remaining notes are on the crystal's structure and ground state.", "In a wide-gap oxide of Ti, V, Nb, Ta, Mo or W, the gap in r²SCAN is typically 0 to 15% below the measured edge of absorption, by our tests.", "With spin–orbit coupling a gap in r²SCAN is usually too narrow, so it needn't be nearer the real one than the gap without."], "structure": {"cell": {"a": 5.259, "c": 9.581}, "sites": [["Y", "2b", 0, 0, 0], ["Sc", "2c", "1/3", "2/3", 0.25], ["W", "2d", "2/3", "1/3", 0.25], ["O", "12i", 0.0248, 0.3685, 0.6385]], "relaxed_in": "r²SCAN", "starting_structure": "a calculated one from the Alexandria database"}, "values": {"mean_charges_e": {"Y": 2.35, "Sc": 2.1, "W": 3.15, "O": -1.27}, "mean_basin_volumes_Å3": {"Y": 12.9, "Sc": 8.3, "W": 8.5, "O": 14.2}}, "ground_state": {"method": "r²SCAN", "program": "our DFT code", "energy_above_hull_meV_per_atom": 33, "magnetic_order": "none"}, "run_times": {"this_property": ["Our DFT code, r²SCAN single point with Bader charges (18 atoms, 196 k-points): 26 s on 4 vCPUs (AMD EPYC)."]}}